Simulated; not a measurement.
{"formula": "Zn2SnO4", "space_group": "Imma", "property": "Seebeck coefficient against doping and temperature", "of": {"carriers": "electrons"}, "method": {"name": "Boltzmann equation at a constant relaxation time, on HSE06's bands with spin–orbit coupling, as our own script fitted them to its levels and r²SCAN's", "program": "The DFT code and BoltzTraP2 26.3.1"}, "notes": ["BoltzTraP2 interpolated the bands from 181 k-points that symmetry leaves distinct, and misses further points near the edges by about 1 meV.", "Each mass is that of one parabolic band with as many electrons and the same conductivity or Seebeck coefficient.", "The values without an axis are for grains of all orientations side by side.", "While one sign of carrier conducts, the coefficient depends on how the relaxation time changes with energy, and not on its length. The second set of values has scattering in proportion to the density of states, which in doped crystals missed measurements by more, nearly always falling short, and sometimes had the wrong sign.", "The highest power factor is sought among the dopings of 10¹⁷ to 10²¹ per cm³ that give the coefficient the carriers' own sign, and leave the Fermi level within 0.5 eV of the gap.", "Doping only moves the Fermi level in the static crystal's bands, which is crude at 10²¹ per cm³. Phonon drag and polarons are left out, and whether the crystal can be so doped or so heated isn't calculated.", "The remaining notes are on the crystal's structure and ground state.", "The gap of an oxide of Zn, Cd, In or tetravalent Sn in r²SCAN is often half the real one."], "caution": "Some of these results are doubtful; see the notes after them.", "structure": {"cell": {"a": 5.996, "b": 6.236, "c": 8.672}, "sites": [["Zn", "4c", 0.25, 0.25, 0.25], ["Zn", "4e", 0, 0.25, 0.641], ["Sn", "4a", 0, 0, 0], ["O", "8h", 0, 0.0168, 0.2348], ["O", "8i", 0.2332, 0.25, 0.0008]], "relaxed_in": "r²SCAN", "starting_structure": "a calculated one from the Materials Project"}, "values": {"net_doping_per_cm3": [1e+18, 1e+19, 1e+20, 1e+21], "seebeck_coefficient_microvolt_per_K": {"300 K": [-322, -142, -38, null], "600 K": [-411, -220, -74, null], "900 K": [-465, -271, -106, null]}, "seebeck_coefficient_with_scattering_by_density_of_states_microvolt_per_K": {"300 K": [-274, -106, -21, null], "600 K": [-362, -175, -44, null], "900 K": [-414, -222, -68, null]}, "seebeck_coefficient_by_axis_microvolt_per_K": {"a": {"300 K": [-322, -142, -38, null], "600 K": [-411, -220, -74, null], "900 K": [-465, -270, -105, null]}, "b": {"300 K": [-322, -142, -38, null], "600 K": [-412, -221, -74, null], "900 K": [-466, -271, -106, null]}, "c": {"300 K": [-322, -142, -38, null], "600 K": [-411, -220, -74, null], "900 K": [-465, -271, -106, null]}}, "conductivity_over_relaxation_time_1e18_per_ohm_m_s": {"300 K": [0.11, 1.0, 9.5, null], "600 K": [0.1, 1.0, 9.4, null], "900 K": [0.099, 0.99, 9.2, null]}, "conductivity_over_relaxation_time_by_axis_1e18_per_ohm_m_s": {"a": {"300 K": [0.1, 1.0, 9.2, null], "600 K": [0.1, 0.99, 9.1, null], "900 K": [0.097, 0.96, 9.0, null]}, "b": {"300 K": [0.11, 1.1, 9.7, null], "600 K": [0.1, 1.0, 9.6, null], "900 K": [0.1, 1.0, 9.4, null]}, "c": {"300 K": [0.11, 1.1, 9.6, null], "600 K": [0.1, 1.0, 9.5, null], "900 K": [0.1, 1.0, 9.3, null]}}, "fermi_level_above_the_conduction_band_bottom_eV": {"300 K": [-0.03, 0.05, 0.28, null], "600 K": [-0.12, 0.02, 0.27, null], "900 K": [-0.22, -0.03, 0.26, null]}, "conductivity_mass_in_electron_masses": {"300 K": [0.27, 0.27, 0.3, null], "600 K": [0.28, 0.28, 0.3, null], "900 K": [0.28, 0.29, 0.3, null]}, "seebeck_mass_in_electron_masses": {"300 K": [0.26, 0.26, 0.27, null], "600 K": [0.26, 0.27, 0.27, null], "900 K": [0.27, 0.27, 0.28, null]}, "highest_power_factor_over_relaxation_time_1e10_W_per_m_K2_s": {"300 K": 2.1, "600 K": 5.9, "900 K": 11}, "doping_at_that_power_factor_per_cm3": {"300 K": 1e+19, "600 K": 3e+19, "900 K": 6e+19}, "seebeck_coefficient_at_that_power_factor_microvolt_per_K": {"300 K": -130, "600 K": -134, "900 K": -133}, "gap_of_these_bands_eV": 2.82}, "ground_state": {"method": "r²SCAN", "program": "dft", "energy_above_hull_meV_per_atom": 19, "magnetic_order": "none"}, "notes_on_the_results": {"notes": ["The bands are r²SCAN's, corrected by a fit to HSE06's own levels at 38 k-points. Near the edges the fit misses a point that is left out of it by about 3 meV, on average.", "The bands have a gap of 2.82 eV, against a gap of 1.59 eV in r²SCAN with spin–orbit coupling.", "Within 0.3 eV of their bottom, the conduction bands have minima at Γ (one valley).", "A null Seebeck coefficient at one doping is where the Fermi level would lie over 0.5 eV beyond the gap, which wasn't calculated.", "The remaining notes are on the crystal's structure and ground state.", "Learned potentials relaxed some other structures of this formula and put them higher, and DFT didn't calculate them, so one may still be lower."], "on_the_method": {"known_error": "In our only tests with gaps over 1 eV in r²SCAN, on three oxides and TiCoSb, whose gaps reach 2.2 eV, it fell short of all 14 measured coefficients, typically by a third."}}, "run_times": {"this_property": ["r²SCAN+SOC single point with band energies, 5 runs (14 atoms, 4×4×4 k-mesh): from 9 s (bands at 8 k-points) to 23 s (bands at 69 k-points) on 16 vCPUs (AMD EPYC), summing to 91 s.", "Gaussian-process model of a hybrid's correction to the bands, 3 runs: 1 to 2 s each on 4 vCPUs (AMD EPYC), summing to 5 s.", "HSE06+SOC single point with band energies, 2 runs (14 atoms, 3×3×3 k-mesh, light settings): 1.8 min (bands at 18 k-points) and 2.5 min (bands at 12 k-points) on 16 vCPUs (AMD EPYC).", "BoltzTraP2, band interpolation and Boltzmann transport (14 atoms, 11 bands, 181 irreducible k-points): 6 s on 4 vCPUs (AMD EPYC).", "BoltzTraP2, band interpolation and search for valleys (14 atoms, 11 bands, 181 irreducible k-points): 4 s on 4 vCPUs (AMD EPYC).", "Together these used 93 vCPU-minutes."]}}